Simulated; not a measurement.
{"formula": "Cs2ScBr5", "space_group": "I4mm", "property": "band gap", "method": {"name": "HSE06, without phonons or spin–orbit coupling, but for the values that name the coupling", "program": "dft"}, "caution": "The crystal's structure or ground state is in some doubt; see the notes after the results.", "structure": {"cell": {"a": 7.965, "c": 9.982}, "sites": [["Cs", "4b", 0, 0.5, 0], ["Sc", "2a", 0, 0, 0.2071], ["Br", "2a", 0, 0, 0.9606], ["Br", "8c", 0.2278, 0.2278, 0.2556]], "relaxed_in": "r²SCAN+rVV10", "starting_structure": "a calculated one from the Alexandria database"}, "values": {"band_gap_eV": 4.83, "gap_type": "direct", "valence_top_at": "Γ", "conduction_bottom_at": "Γ", "least_direct_gap_eV": 4.83, "band_gap_with_spin_orbit_eV": 4.77}, "ground_state": {"method": "r²SCAN+rVV10", "program": "dft", "energy_above_hull_meV_per_atom": 65, "band_gap_eV": 3.85, "magnetic_order": "none"}, "notes_on_the_results": {"notes": ["The gap with spin–orbit coupling is HSE06's, less the 0.06 eV that the coupling takes from the gap in r²SCAN on this structure.", "The remaining notes are on the crystal's structure and ground state.", "Another structure of this formula, one from Alexandria in space group P4/mmm, lies 29 meV per atom below the crystal."], "on_the_method": {"known_error": "In our tests on ten ionic halides to which it gave 4 to 6 eV, HSE06 was 1.1 to 2.6 eV narrower than the measured band gap."}}, "run_times": {"this_property": ["HSE06 single point with band energies (8 atoms, 16 k-points, bands at 2 k-points): 12 s on 16 vCPUs (Intel Xeon).", "r²SCAN single point, 2 runs (8 atoms): 8 s (3×3×3 k-mesh) and 17 s (5×5×5 k-mesh) on 4 vCPUs (Intel Xeon).", "r²SCAN single point with band energies, 2 runs (8 atoms, 3×3×3 k-mesh): 8 s (bands at 6 k-points) and 16 s (bands at 38 k-points) on 4 vCPUs (Intel Xeon).", "r²SCAN+SOC single point with band energies (8 atoms, 3×3×3 k-mesh, with a search for the band edges over many further k-points): 23 s on 16 vCPUs (Intel Xeon).", "Together these used 13 vCPU-minutes.", "Of these, the runs added for a study of the band edges with spin–orbit coupling (methods run: r²SCAN, r²SCAN+SOC) used 9.4 vCPU-minutes.", "A calculation may also rest on runs that weren't added for it."]}}